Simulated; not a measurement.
{"formula": "CaAgSi2", "space_group": "Pnma", "property": "orbital make-up of the electronic states", "method": {"name": "r²SCAN, with Löwdin's projections of the states", "program": "our DFT code", "known_error": "In our tests on 61 crystals, our DFT code and VASP agreed within 0.05 eV on a centre and 1 point on a share nine times in ten, but another choice of orbitals often changes a share by 10 to 60% of itself, and typically moves a centre by 0.1 eV, or by 0.3 for an early metal's d and 0.7 for a metal's p."}, "notes": ["Our DFT code projects the states on free atoms' orbitals, made orthogonal by Löwdin's method, and our own script averages over energy, so counts and shares are approximate.", "A shell's centre is the mean energy of the middle 80% of its filled states, over all its element's atoms, and its marks are the means around their 10% and 90% points. Its count includes its share of the bonds, so a formally empty shell has one too.", "Energies are from the Fermi level, and states are counted down to −12 eV, or −17 for Si 3p. A shell may have gaps between its marks, so its centre is a mean and needn't be a level. Weight in a distant band can pull a mark far out, and the centre too.", "Densities of states are of both spins, and are converged to about 5%, except beside narrow peaks and in dips. Those at the Fermi level are averaged over about 0.1 eV, so beside a steep edge they take in its tail.", "The rest of the states lies in shells that aren't named, such as most elements' outer s, or in no orbital, as between the atoms. Most metals' empty p shells aren't projected on, so their neighbours' counts and shares take in part of that weight.", "The empty d shell of Ca is projected on for the shares, and not for the counts.", "The d shell of Ca is wide enough to take in part of the neighbours' states, so its weight at the Fermi level can be too high."], "structure": {"cell": {"a": 6.856, "b": 4.272, "c": 10.939}, "sites": [["Ca", "4c", 0.1403, 0.25, 0.1396], ["Ag", "4c", 0.1494, 0.25, 0.4396], ["Si", "4c", 0.0309, 0.25, 0.662], ["Si", "4c", 0.184, 0.25, 0.8522]], "relaxed_in": "r²SCAN", "starting_structure": "a calculated one from the Alexandria database"}, "values": {"filled_shells": {"Ag 4d": {"electrons_per_atom": 9.8, "centre_eV": -5.54, "lower_mark_eV": -6.4, "upper_mark_eV": -4.1}, "Si 3p": {"electrons_per_atom": 3.4, "centre_eV": -3.38, "lower_mark_eV": -7.5, "upper_mark_eV": -0.9}}, "states_at_the_fermi_level_per_eV_per_atom": 0.28, "mean_states_per_eV_per_atom_in_ranges_from_the_fermi_level": {"−1.5 to 0 eV": 0.34, "−0.3 to 0 eV": 0.28, "0 to 0.3 eV": 0.26, "0 to 1.5 eV": 0.2}, "shares_at_the_fermi_level_percent": {"Si 3p": 57, "Ca 3d": 24, "Ag 4d": 7, "the rest": 13}, "states_at_the_fermi_level_per_eV_per_atom_of_its_element": {"Ca 3d": 0.26, "Ag 4d": 0.076, "Si 3p": 0.31}}, "ground_state": {"method": "r²SCAN", "program": "our DFT code", "energy_above_hull_meV_per_atom": 50, "magnetic_order": "none"}, "notes_on_the_results": {"notes": ["Within 1.5 eV of the Fermi level the density of states, per eV and atom and averaged over about 0.1 eV, is highest (0.47) at −1.30 eV. Within 1.5 eV of the Fermi level it is lowest (0.15) at +0.95 eV.", "The remaining notes are on the crystal's structure and ground state.", "Another structure of this formula, one from Alexandria in space group Cmcm, lies 10 meV per atom below the crystal."]}, "run_times": {"this_property": ["Our DFT code, r²SCAN single point with density of states, 2 runs (16 atoms, 160 k-points, 900-point k-mesh for the density of states): 23 to 43 s each on 16 vCPUs.", "Of these, the runs added for the analysis of the shells (methods run: r²SCAN) used 6.1 vCPU-minutes.", "Of these, the runs added for the analysis of the Fermi level (methods run: r²SCAN) used 11 vCPU-minutes.", "A calculation may also rest on runs that weren't added for it."]}}